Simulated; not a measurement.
{"formula": "YSc4Cu5", "space_group": "P4/mmm", "property": "orbital make-up of the electronic states", "method": {"name": "r²SCAN, with Löwdin's projections of the states", "program": "our DFT code", "known_error": "In our tests on 61 crystals, our DFT code and VASP agreed within 0.05 eV on a centre and 1 point on a share nine times in ten, but another choice of orbitals often changes a share by 10 to 60% of itself, and typically moves a centre by 0.1 eV, or by 0.3 for an early metal's d and 0.7 for a metal's p."}, "notes": ["Our DFT code projects the states on free atoms' orbitals, made orthogonal by Löwdin's method, and our own script averages over energy, so counts and shares are approximate.", "A shell's centre is the mean energy of the middle 80% of its filled states, over all its element's atoms, and its marks are the means around their 10% and 90% points. Its count includes its share of the bonds, so a formally empty shell has one too.", "Energies are from the Fermi level, and states are counted down to −12 eV, or −17 for Y 4d and Sc 3d. A shell may have gaps between its marks, so its centre is a mean and needn't be a level. Weight in a distant band can pull a mark far out, and the centre too.", "Densities of states are of both spins, and are converged to about 5%, except beside narrow peaks and in dips. Those at the Fermi level are averaged over about 0.1 eV, so beside a steep edge they take in its tail.", "The rest of the states lies in shells that aren't named, such as most elements' outer s, or in no orbital, as between the atoms. Most metals' empty p shells aren't projected on, so their neighbours' counts and shares take in part of that weight.", "The d shells of Y and Sc are wide enough to take in part of the neighbours' states, so their weight in the filled states and at the Fermi level can be too high."], "values": {"filled_shells": {"Y 4d": {"electrons_per_atom": 2.3, "centre_eV": -2.02, "lower_mark_eV": -4.2, "upper_mark_eV": -0.3}, "Sc 3d": {"electrons_per_atom": 1.9, "centre_eV": -1.9, "lower_mark_eV": -4.1, "upper_mark_eV": -0.3}, "Cu 3d": {"electrons_per_atom": 9.7, "centre_eV": -3.34, "lower_mark_eV": -3.8, "upper_mark_eV": -2.8}}, "states_at_the_fermi_level_per_eV_per_atom": 0.58, "mean_states_per_eV_per_atom_in_ranges_from_the_fermi_level": {"−1.5 to 0 eV": 0.59, "−0.3 to 0 eV": 0.6, "0 to 0.3 eV": 0.65, "0 to 1.5 eV": 0.83}, "shares_at_the_fermi_level_percent": {"Sc 3d": 50, "Y 4d": 12, "Cu 3d": 8, "the rest": 29}, "states_at_the_fermi_level_per_eV_per_atom_of_its_element": {"Y 4d": 0.72, "Sc 3d": 0.73, "Cu 3d": 0.094}}, "structure": {"cell": {"a": 3.283, "c": 16.383}, "sites": [["Y", "1a", 0, 0, 0], ["Sc", "2g", 0, 0, 0.2078], ["Sc", "2g", 0, 0, 0.4027], ["Cu", "1d", 0.5, 0.5, 0.5], ["Cu", "2h", 0.5, 0.5, 0.1165], ["Cu", "2h", 0.5, 0.5, 0.3039]], "relaxed_in": "r²SCAN", "starting_structure": "a calculated one from the Alexandria database"}, "ground_state": {"method": "r²SCAN", "program": "our DFT code", "energy_above_hull_meV_per_atom": 12, "magnetic_order": "none"}, "notes_on_the_results": {"notes": ["Within 1.5 eV of the Fermi level the density of states, per eV and atom and averaged over about 0.1 eV, is highest (1.82) at +0.65 eV. It stays above half of that from +0.43 to +0.88 eV. Within 1.5 eV of the Fermi level it is lowest (0.15) at +1.10 eV."]}, "run_times": {"this_property": ["Our DFT code, r²SCAN single point with density of states (10 atoms, 363 k-points, 1,600-point k-mesh for the density of states): 19 s on 16 vCPUs (AMD EPYC)."]}}